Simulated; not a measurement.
{"formula": "In13Sn3", "space_group": "Amm2", "property": "orbital make-up of the electronic states", "method": {"name": "r²SCAN, with Löwdin's projections of the states", "program": "our DFT code", "known_error": "In our tests on 61 crystals, our DFT code and VASP agreed within 0.05 eV on a centre and 1 point on a share nine times in ten, but another choice of orbitals often changes a share by 10 to 60% of itself, and typically moves a centre by 0.1 eV, or by 0.3 for an early metal's d and 0.7 for a metal's p."}, "notes": ["Our DFT code projects the states on free atoms' orbitals, made orthogonal by Löwdin's method, and our own script averages over energy, so counts and shares are approximate.", "A shell's centre is the mean energy of the middle 80% of its filled states, over all its element's atoms, and its marks are the means around their 10% and 90% points. Its count includes its share of the bonds, so a formally empty shell has one too.", "Energies are from the Fermi level, and states are counted down to −17 eV. A shell may have gaps between its marks, so its centre is a mean and needn't be a level. Weight in a distant band can pull a mark far out, and the centre too.", "Densities of states are of both spins, and are converged to about 5%, except beside narrow peaks and in dips. Those at the Fermi level are averaged over about 0.1 eV, so beside a steep edge they take in its tail.", "The rest of the states lies in shells that aren't named, such as most elements' outer s, or in no orbital, as between the atoms.", "These states are calculated without spin–orbit coupling, which would split In 5p and Sn 5p.", "The remaining notes are on the crystal's structure and ground state.", "r²SCAN puts grey tin, the reference for Sn, about 0.1 eV per atom too far below white tin, the metal (against the real difference in Mehl et al., arXiv:2010.07168). So a metal's formation energy can be about 0.1 eV too high for each Sn atom, as our fit to measured intermetallics also finds, with a wide scatter. That changes its energy above the hull only where elemental Sn is a competing phase."], "caution": "The crystal's structure or ground state is in some doubt; see the notes after the results.", "values": {"filled_shells": {"In 5s": {"electrons_per_atom": 1.3, "centre_eV": -4.59, "lower_mark_eV": -8.4, "upper_mark_eV": -1.1}, "In 5p": {"electrons_per_atom": 1.7, "centre_eV": -3.54, "lower_mark_eV": -8.1, "upper_mark_eV": -0.5}, "Sn 5s": {"electrons_per_atom": 1.5, "centre_eV": -6.56, "lower_mark_eV": -9.6, "upper_mark_eV": -2.0}, "Sn 5p": {"electrons_per_atom": 2.3, "centre_eV": -2.94, "lower_mark_eV": -7.3, "upper_mark_eV": -0.5}}, "states_at_the_fermi_level_per_eV_per_atom": 0.45, "mean_states_per_eV_per_atom_in_ranges_from_the_fermi_level": {"−1.5 to 0 eV": 0.47, "−0.3 to 0 eV": 0.48, "0 to 0.3 eV": 0.44, "0 to 1.5 eV": 0.45}, "shares_at_the_fermi_level_percent": {"In 5p": 56, "In 5s": 20, "Sn 5p": 18, "Sn 5s": 3, "the rest": 2}, "states_at_the_fermi_level_per_eV_per_atom_of_its_element": {"In 5s": 0.11, "In 5p": 0.31, "Sn 5s": 0.07, "Sn 5p": 0.44}}, "structure": {"cell": {"a": 8.484, "b": 10.662, "c": 9.464}, "sites": [["In", "2a", 0, 0, 0.0396], ["In", "2a", 0, 0, 0.4994], ["In", "2b", 0.5, 0, 1], ["In", "4c", 0.2695, 0, 0.2711], ["In", "4d", 0, 0.2569, 0.2077], ["In", "4e", 0.5, 0.2591, 0.7072], ["In", "8f", 0.2513, 0.2503, 0.9583], ["Sn", "2b", 0.5, 0, 0.5493], ["Sn", "4c", 0.2306, 0, 0.7752]], "relaxed_in": "r²SCAN", "starting_structure": "a calculated one from the Alexandria database"}, "ground_state": {"method": "r²SCAN", "program": "our DFT code", "energy_above_hull_meV_per_atom": 51, "magnetic_order": "none"}, "notes_on_the_results": {"notes": ["Within 1.5 eV of the Fermi level the density of states, per eV and atom and averaged over about 0.1 eV, is highest (0.53) at −1.00 eV. Within 1.5 eV of the Fermi level it is lowest (0.43) at +1.25 eV.", "The remaining notes are on the crystal's structure and ground state.", "The crystal's relaxation moved far from the starting structure."]}, "run_times": {"this_property": ["Our DFT code, r²SCAN single point with density of states (16 atoms, 5×5×5 k-mesh, 800-point k-mesh for the density of states): 1.7 min on 16 vCPUs (AMD EPYC)."]}}